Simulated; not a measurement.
{"formula": "CuRu3O12", "space_group": "R3c", "property": "orbital make-up of the electronic states", "method": {"name": "r²SCAN+U (U = 3 eV on Cu), with Löwdin's projections of the states", "program": "our DFT code", "known_error": "In our tests on eleven compounds of Cr to Ni, VASP's U, which acts on other orbitals than our DFT code's, gave the d states 1 to 9 points more of the valence edge, in one made the lowest empty state another band's, and moved the d states' centre up by up to 0.4 eV and the anion's p down by up to 0.6 in the five where those were compared, while another choice of orbitals often changes a share by 10 to 60% of itself."}, "notes": ["Our DFT code projects the states on free atoms' orbitals, made orthogonal by Löwdin's method, and our own script averages over energy, so counts and shares are approximate.", "A shell's centre is the mean energy of the middle 80% of its filled states, over all its element's atoms, and its marks are the means around their 10% and 90% points. Its count includes its share of the bonds, so a formally empty shell has one too.", "What a shell has below the lowest energy that is counted, as in the 2s bands of N, O and F, is left out, so its count can be short.", "Energies are from the valence-band top, and states are counted down to −12 eV. A shell may have gaps between its marks, so its centre is a mean and needn't be a level. Weight in a distant band can pull a mark far out, and the centre too.", "The U lowers the filled states of the shell that it acts on and raises the empty ones, so these figures depend on its size.", "The shares of the highest filled and the lowest empty state are means over any states that are degenerate with them. Those within 0.3 eV can differ, since a flatter band nearby can outweigh that state.", "The rest of the states lies in shells that aren't named, such as most elements' outer s, or in no orbital, as between the atoms. Most metals' empty p shells aren't projected on, so their neighbours' counts and shares take in part of that weight.", "The remaining notes are on the crystal's structure and ground state.", "r²SCAN+U can choose the wrong magnetic order, or give one to a crystal that really has none."], "caution": "The crystal's structure or ground state is in some doubt; see the notes after the results.", "values": {"filled_shells": {"Cu 3d": {"electrons_per_atom": 9.4, "centre_eV": -2.7, "lower_mark_eV": -5.1, "upper_mark_eV": -1.2}, "Ru 4d": {"electrons_per_atom": 5.1, "centre_eV": -7.35, "lower_mark_eV": -7.9, "upper_mark_eV": -5.3}, "O 2p": {"electrons_per_atom": 4.6, "centre_eV": -4.54, "lower_mark_eV": -7.6, "upper_mark_eV": -2.7}}, "shares_within_0.3_eV_of_the_valence_band_top_percent": {"O 2p": 58, "Ru 4d": 36, "Cu 3d": 2, "the rest": 4}, "shares_within_0.3_eV_of_the_conduction_band_bottom_percent": {"O 2p": 58, "Ru 4d": 36, "Cu 3d": 2, "the rest": 3}, "shares_of_the_highest_filled_state_percent": {"O 2p": 60, "Ru 4d": 37, "the rest": 3}, "shares_of_the_lowest_empty_state_percent": {"O 2p": 60, "Ru 4d": 37, "the rest": 2}, "other_spins_edge_below_the_valence_band_top_eV": 1.26, "other_spins_edge_above_the_conduction_band_bottom_eV": 0.2, "top_and_bottom_have_opposite_spins": false}, "structure": {"cell": {"a": 8.625, "c": 27.723}, "sites": [["Cu", "6a", 0, 0, 0], ["Ru", "18b", 0.0219, 0.4065, 0.2537], ["O", "18b", 0.1175, 0.2321, 0.5387], ["O", "18b", 0.1367, 0.3712, 0.8987], ["O", "18b", 0.195, 0.4273, 0.2873], ["O", "18b", 0.2347, 0.4441, 0.6222]], "relaxed_in": "r²SCAN+U (U = 3 eV on Cu)", "starting_structure": "a calculated one from the Alexandria database"}, "ground_state": {"method": "r²SCAN+U", "program": "our DFT code", "energy_above_hull_meV_per_atom": 63, "magnetic_order": "ferromagnetic", "kind_of_order_is_decided_in_this_method": false}, "notes_on_the_results": {"notes": ["The remaining notes are on the crystal's structure and ground state.", "The magnetic order is undecided, since a rougher run with opposed spins, which are slight within the atomic spheres, ended near or below parallel spins and wasn't followed up.", "Where a spin is spread over several atoms, as here, the gap in r²SCAN+U was mostly from a tenth to nearly all of HSE06's in our tests."]}, "run_times": {"this_property": ["Our DFT code, r²SCAN+U single point with density of states (32 atoms, 5×5×5 k-mesh, 8×8×8 k-mesh for the density of states, spin-polarised): 4.7 min on 16 vCPUs (AMD EPYC)."]}}